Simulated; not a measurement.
{"formula": "Co2Al5", "space_group": "P6_3/mmc", "property": "relaxed structure and ground state", "method": {"name": "rev-vdW-DF2", "program": "VASP 6.6.1", "in_general": "The crystal is relaxed with density functional theory in VASP, a plane-wave PAW code, using rev-vdW-DF2, a nonlocal van der Waals functional, with spin. DFT starts from a learned potential's guess (PET-MAD or PET-OMat) where that lies near the starting structure, and from the starting structure too where the guess goes far. A few collinear magnetic orders are tried wherever a moment survives, and the relaxation keeps the starting symmetry unless such an order lowers it. All this is at 0 K, for perfectly ordered crystals, without zero-point energy, spin–orbit coupling or a Hubbard U. VASP gives the energies, forces and stresses, and our own optimiser moves the atoms and the cell, with the stress corrected for the finite cutoff."}, "values": {"volume_Å3_per_atom": 13.68, "density_g_per_cm3": 4.38, "formation_energy_eV_per_atom": -0.466, "band_gap_eV": 0.0, "magnetic_order": "none"}, "structure": {"cell": {"a": 7.649, "c": 7.557}, "sites": [["Co", "2c", "1/3", "2/3", 0.25], ["Co", "6h", 0.8722, 0.7444, 0.25], ["Al", "2a", 0, 0, 0], ["Al", "6h", 0.5322, 0.0644, 0.25], ["Al", "12k", 0.1943, 0.3886, 0.0601]], "relaxed_in": "rev-vdW-DF2", "starting_structure": "a measured one from the Crystallography Open Database", "before_relaxation": {"space_group": "P6_3/mmc", "cell": {"a": 7.656, "c": 7.539}, "sites": [["Co", "2c", "1/3", "2/3", 0.25], ["Co", "6h", 0.872, 0.744, 0.25], ["Al", "2a", 0, 0, 0], ["Al", "6h", 0.533, 0.066, 0.25], ["Al", "12k", 0.196, 0.392, 0.061]]}}, "measured": ["Measured at an unlisted temperature: a = 7.656 Å and c = 7.539 Å (Bradley and Cheng, Zeitschrift für Kristallographie, 1938; COD 1010445). Cells that old were often given in kX units, and so may be 0.2% too short. The relaxed volume is 0.1% larger. In the measured cell, the relaxed fractional coordinates put every atom within 0.03 Å of its measured place."], "notes_on_the_results": {"notes": ["Relaxed Co₂Al₅: space group P6_3/mmc, 28 atoms in the primitive cell, 13.68 Å³ per atom, 4.38 g/cm³", "Neighbours: Co1 has 9 Al (6 at 2.33 and 3 at 2.63 Å). Co2 has 10 Al at 2.40 to 2.68 Å and 2 Co at 2.93 Å [icosahedron]. Al1 has 6 Co at 2.54 Å and 6 Al at 2.61 Å [icosahedron]. Al2 has 3 Co (2 at 2.40 and 1 at 2.63 Å) and 10 Al (4 at 2.75, 4 at 2.96 and 2 at 3.09 Å). Al3 has 4 Co (1 at 2.33, 1 at 2.50 and 2 at 2.68 Å) and 8 Al at 2.61 to 2.96 Å.", "Formation energy: −0.466 eV per atom, from ferromagnetic hcp Co (space group P6_3/mmc) and fcc Al (space group Fm-3m).", "Magnetism: no moments. No lower state came from starting with parallel or opposed spins.", "Band gap (rev-vdW-DF2): none, so it is a metal. The density of states at the Fermi level, averaged over about 0.1 eV, is 0.12 per eV per atom."]}, "run_times": {"this_calculation": ["The learned potential PET-OMat, first guess at the structure, which DFT may not use (28 atoms): 12 s on 4 vCPUs (AMD EPYC).", "VASP, rev-vdW-DF2 single point, 10 runs: from 89 s (28 atoms, 5×5×5 k-mesh, light settings) to 18 min (56 atoms, 75 k-points, spin-polarised, light settings) on 32 vCPUs, summing to 47 min.", "The learned potential PET-OMat, finite-difference Hessian to precondition DFT's relaxation, 2 runs (28 atoms): 8 to 11 s each on 4 vCPUs (Intel Xeon).", "VASP, rev-vdW-DF2 relaxation, 2 runs (28 atoms): 10 min (4×4×4 k-mesh, 3 steps) and 13 min (162 k-points, 4 steps) on 32 vCPUs.", "VASP, rev-vdW-DF2 single point with band energies (28 atoms, 150 k-points, bands at 56 k-points): 5.7 min on 32 vCPUs (Intel Xeon).", "Together these used 40 vCPU-hours."]}}